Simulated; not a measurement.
{"material": "amorphous Sb₂₉Ge₂₈Si₆S₃₇", "family": "selector and phase-change alloys", "design": {"base": "S", "second": "Ge", "second_percent": 28, "third": "Si", "third_percent": 6, "fourth": "Sb", "fourth_percent": 29}, "nominal_atomic_percent": {"Ge": 28.0, "S": 37.0, "Sb": 29.0, "Si": 6.0}, "method": "One cell of this glass, which learned potentials quenched from the melt and DFT then relaxed. One cell's values scatter about the glass's. The melts were cooled under a load, which was chosen to bring six trial glasses near their measured densities. So fast a quench leaves more disorder than a real glass has, and the composition may really crystallise or unmix. VASP then calculated the cells in r²SCAN+rVV10 at one k-point, without spin. A cell counts as relaxed if no force is over 0.15 eV/Å. A learned potential proposes how the ions follow a strain or a field, and directions in which it slides are pinned. That can leave one cell's modulus a fifth too high. The moduli are Voigt's averages, an upper bound. Neighbours are counted within 0.4 Å of the sum of their covalent radii but not across four-membered rings, and their means are over the atoms. The mean bond length averages each kind of bond's median. The formation energy is from the elements' crystals and molecules, whose runs had their own cutoff and k-meshes, with no correction. The electrons' responses are plain r²SCAN's. The spectrum is of independent electrons on a finer mesh, with the empty bands raised by HSE06's shift. Tauc's line is fitted where α is 100,000 to 400,000 per cm. The index is at 1550 nm, from that spectrum alone. The index leaves out the defects' absorption, below the Tauc gap or under 0.25 eV in r²SCAN. A nearly gapless cell's index can be a fifth from the others'.", "check_against_measurements": {"summary": "Against measurements on chalcogenide films and glasses, this method's mean error, and its root-mean-square error in a change, were: density 3% low and 4% (32 cases, and 1 with no value); Young's modulus 14% low and 20% (32 cases); index 7% high and 11% (18 cases); dielectric constant κ 4% high and 24% (8 cases, and 2 with no value); Tauc gap 22% low and 29% (27 cases). Over amorphous materials of all sorts, they were 1% high and 2% for 50 bond lengths, and 1% high and 13% for 53 coordination numbers. Between like materials the Tauc gap did no better than predicting no change. There were too few cases to judge dielectric constant κ. No formation energy or thermal conductivity was compared.", "properties": {"density": {"bar": "met", "least_change_taken_as_resolved": "10%"}, "Young's modulus": {"bar": "missed, with an error in a change of 20%, against a bar of 13% and 44% for predicting no change", "least_change_taken_as_resolved": "22%"}, "refractive index": {"bar": "missed, with an error in a change of 11%, against a bar of 3.5% and 22% for predicting no change", "least_change_taken_as_resolved": "13%"}, "mean bond length": {"bar": "missed, with an error in a change of 2.7% among films, against a bar of 2% and 22% for predicting no change", "least_change_taken_as_resolved": "4%"}, "mean coordination number": {"bar": "missed, with an error in a change of 13% (15% among films), against a bar of 10% and 69% for predicting no change", "least_change_taken_as_resolved": "17%"}}, "failed": {"Tauc gap, between like materials": "an error in a change of 29%, against a bar of 9% and 24% for predicting no change"}}, "doubts": ["Its gap in r²SCAN is under 0.25 eV on the spectrum's finer mesh, and defect levels often inflate such a cell's ε∞, which here is 12.6."], "atoms_in_the_cell": {"Ge": 27, "S": 36, "Sb": 28, "Si": 6}, "density_g_per_cm3": 4.225, "youngs_modulus_gpa": 31.914, "mean_coordination": 2.969, "mean_bond_length_angstrom": 2.492, "formation_energy_ev_per_atom": -0.157, "refractive_index": 3.696, "tauc_gap_ev": 0.721, "bulk_modulus_gpa": 21.75, "shear_modulus_gpa": 12.71, "electronic_dielectric_constant": 12.561, "hse06_gap_between_levels_at_gamma_ev": 0.723, "failures": [], "structure_from_the_learned_potential": {"cubic_cell_side_angstrom": 13.791, "positions_angstrom": {"Ge": [[2.883, 7.473, 11.016], [11.211, 11.902, 9.971], [10.536, 6.874, 6.326], [2.783, 7.573, 13.493], [11.619, 2.467, 10.77], [1.554, 4.797, 7.272], [5.579, 2.47, 6.589], [2.495, 1.098, 3.418], [6.141, 12.67, 13.786], [8.046, 5.149, 4.487], [8.562, 0.727, 6.138], [13.664, 6.47, 8.094], [4.953, 4.592, 13.56], [10.316, 13.059, 3.738], [2.689, 6.553, 3.151], [11.36, 5.973, 4.23], [3.022, 5.156, 5.224], [6.287, 1.173, 12.767], [12.961, 7.693, 12.59], [4.307, 11.324, 0.939], [7.643, 3.83, 6.558], [10.259, 5.384, 12.737], [4.996, 6.687, 8.238], [12.697, 0.951, 12.562], [11.838, 8.911, 6.472], [1.659, 12.929, 4.8], [5.975, 5.002, 3.1]], "S": [[9.272, 2.426, 7.319], [3.176, 13.695, 6.398], [6.442, 8.67, 8.734], [3.224, 8.248, 7.926], [11.834, 1.576, 0.828], [0.409, 12.863, 1.578], [4.577, 2.581, 12.489], [4.798, 11.514, 8.298], [6.669, 0.597, 10.614], [7.586, 5.243, 8.292], [2.883, 12.021, 13.11], [3.555, 0.749, 1.435], [0.706, 2.737, 7.134], [0.814, 2.418, 2.671], [12.566, 13.448, 8.977], [6.427, 0.328, 6.691], [1.211, 11.115, 7.951], [6.826, 4.345, 1.021], [9.98, 12.828, 6.085], [3.025, 4.645, 8.947], [8.432, 1.189, 3.926], [7.833, 12.818, 1.479], [1.167, 1.286, 12.716], [3.853, 9.568, 11.031], [0.086, 7.972, 6.381], [0.29, 11.285, 11.35], [9.63, 3.28, 12.103], [9.053, 12.38, 9.368], [13.267, 4.858, 4.511], [9.912, 4.419, 3.456], [5.028, 5.942, 5.891], [12.277, 0.449, 4.119], [2.262, 13.622, 9.742], [13.143, 4.195, 11.13], [9.56, 13.765, 12.513], [7.051, 11.369, 12.153]], "Sb": [[6.66, 3.807, 10.128], [0.837, 8.521, 3.125], [2.522, 5.175, 0.85], [4.306, 2.548, 8.949], [0.134, 8.325, 10.081], [0.832, 9.201, 0.304], [12.822, 5.131, 13.368], [6.552, 13.314, 3.55], [7.354, 7.951, 11.87], [3.058, 11.046, 3.272], [4.287, 2.963, 4.273], [8.678, 9.28, 3.531], [8.067, 7.499, 5.731], [9.787, 6.891, 10.614], [8.634, 1.803, 0.174], [10.526, 8.823, 12.63], [5.113, 7.703, 3.032], [8.852, 7.019, 0.483], [11.916, 7.739, 2.397], [5.057, 8.783, 0.371], [5.315, 6.049, 11.293], [11.356, 5.141, 8.134], [12.338, 3.215, 6.078], [11.391, 10.067, 4.058], [7.34, 11.12, 5.274], [11.329, 9.37, 9.081], [4.779, 9.743, 5.064], [12.034, 12.111, 12.517]], "Si": [[2.892, 12.44, 8.062], [13.206, 0.878, 2.269], [8.111, 12.934, 11.167], [1.963, 13.672, 0.297], [0.534, 12.397, 9.545], [4.531, 9.512, 9.012]]}}, "structure_relaxed_by_dft": {"cubic_cell_side_angstrom": 13.804, "positions_angstrom": {"Ge": [[2.697, 7.522, 10.929], [11.301, 11.895, 10.092], [10.557, 6.978, 6.251], [2.701, 7.547, 13.455], [11.639, 2.448, 10.897], [1.497, 4.748, 7.34], [5.636, 2.585, 6.516], [2.683, 1.064, 3.36], [6.198, 12.626, 0.02], [8.093, 5.197, 4.47], [8.564, 0.755, 6.131], [13.623, 6.469, 8.056], [4.848, 4.558, 13.591], [10.457, 13.066, 3.749], [2.47, 6.526, 3.179], [11.39, 6.13, 4.109], [2.929, 5.273, 5.34], [6.327, 1.132, 12.827], [12.908, 7.702, 12.712], [4.412, 11.188, 0.89], [7.716, 3.886, 6.552], [10.145, 5.357, 12.8], [4.974, 6.688, 8.307], [12.759, 0.881, 12.66], [11.898, 9.018, 6.493], [1.782, 12.901, 4.79], [6.03, 4.994, 3.112]], "S": [[9.293, 2.449, 7.347], [3.154, 0.013, 6.419], [6.35, 8.676, 8.613], [3.131, 8.172, 7.966], [11.936, 1.489, 0.958], [0.608, 12.858, 1.642], [4.647, 2.561, 12.416], [4.739, 11.484, 8.164], [6.822, 0.616, 10.686], [7.601, 5.332, 8.262], [2.947, 11.968, 13.114], [3.715, 0.766, 1.363], [0.607, 2.729, 6.968], [0.94, 2.386, 2.735], [12.598, 13.518, 9.087], [6.393, 0.403, 6.677], [1.19, 11.21, 7.91], [6.693, 4.186, 1.103], [10.011, 12.887, 6.106], [2.896, 4.502, 9.083], [8.343, 1.322, 3.969], [7.857, 12.828, 1.562], [1.231, 1.241, 12.75], [3.773, 9.586, 10.987], [0.129, 8.016, 6.387], [0.36, 11.237, 11.294], [9.566, 3.211, 12.185], [9.143, 12.364, 9.455], [13.265, 4.94, 4.299], [9.901, 4.579, 3.299], [5.005, 5.91, 6.028], [12.52, 0.258, 4.207], [2.312, 13.655, 9.765], [13.118, 4.223, 11.268], [9.681, 13.729, 12.618], [7.174, 11.349, 12.208]], "Sb": [[6.7, 3.848, 10.1], [0.802, 8.644, 3.12], [2.346, 5.152, 0.84], [4.385, 2.546, 8.874], [13.768, 8.259, 10.087], [0.838, 9.291, 0.278], [12.727, 5.13, 13.505], [6.535, 13.392, 3.61], [7.342, 7.851, 11.75], [3.229, 10.981, 3.269], [4.219, 3.161, 4.298], [8.593, 9.404, 3.425], [8.071, 7.596, 5.646], [9.801, 6.802, 10.564], [8.689, 1.71, 0.269], [10.422, 8.779, 12.606], [4.936, 7.585, 3.052], [8.727, 7.068, 0.469], [11.905, 7.985, 2.298], [5.101, 8.591, 0.33], [5.188, 6.003, 11.242], [11.353, 5.096, 7.946], [12.29, 3.272, 5.849], [11.291, 10.165, 4.073], [7.354, 11.139, 5.313], [11.17, 9.388, 9.095], [4.841, 9.688, 5.162], [12.2, 12.024, 12.631]], "Si": [[2.872, 12.511, 8.05], [13.373, 0.815, 2.352], [8.222, 12.934, 11.257], [2.094, 13.651, 0.285], [0.563, 12.455, 9.561], [4.438, 9.511, 8.973]]}}, "run_times": ["melt and quench on a learned NEP in LAMMPS, and an anneal on PET-MAD-S 1.6, 6 runs (97 to 103 atoms): 928 to 1,022 s each on 4 vCPUs (AMD EPYC).", "r²SCAN+rVV10 relaxation in VASP, 6 runs (97 to 103 atoms): 400 to 1,308 s each on 16 vCPUs (AMD EPYC, Intel Xeon).", "r²SCAN response to a field in VASP, 3 runs (97 to 103 atoms): 2,911 to 3,896 s each on 16 vCPUs (AMD EPYC).", "r²SCAN+rVV10 force constants in VASP, 3 runs (97 to 103 atoms): 381 to 916 s each on 16 vCPUs (AMD EPYC, Intel Xeon).", "r²SCAN+rVV10 elastic constants in VASP, 6 runs (97 to 103 atoms): 699 to 1,230 s each on 16 vCPUs (AMD EPYC, Intel Xeon).", "HSE06 levels in VASP, 4 runs (97 to 103 atoms): 148 to 244 s each on 16 vCPUs (AMD EPYC, Intel Xeon).", "r²SCAN optical spectrum in VASP, 4 runs (97 to 103 atoms): 322 to 1,210 s each on 16 vCPUs (AMD EPYC, Intel Xeon).", "r²SCAN response to a field in VASP, with no result: 151 s on 16 vCPUs (AMD EPYC)."]}